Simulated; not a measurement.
{"formula": "Rh2NbAl", "space_group": "P4/mmm", "property": "relaxed structure and formation energy", "method": {"name": "r²SCAN", "program": "dft", "known_error": "On alloys and other crystals with few anions or none in our tests, it missed measured formation enthalpies by 0.05 eV per atom and volumes by 1.5% on average. Its competing phases and elements may have used any of our builds. Put on one zero, their energies agreed within 0.13 meV per atom in nine of ten, but about one magnetic run in fifty ended in another state."}, "notes": ["A learned potential took the relaxation's first steps, and DFT finished it. No distortion of lower symmetry was looked for, except any that an order of spins or orbitals brings, so the crystal may be unstable against one.", "The hull is built from a list of measured and predicted phases of these elements, in the same method. Most of those were relaxed by a learned potential and then loosely by DFT, which in a few left the potential's cell as it was.", "In our tests the cohesive energies of 22 transition metals missed by 0.4 eV per atom on average, and a compound carries its elements' errors in proportion.", "The states at the Fermi level are averaged over about 0.1 eV.", "The formation energy is relative to fcc Rh, bcc Nb and fcc Al."], "structure": {"cell": {"a": 2.887, "c": 6.924}, "sites": [["Rh", "2g", 0, 0, 0.2757], ["Nb", "1c", 0.5, 0.5, 0], ["Al", "1d", 0.5, 0.5, 0.5]], "relaxed_in": "r²SCAN", "before_relaxation": {"source": "a calculated one from the Alexandria database", "space_group": "P4/mmm", "cell": {"a": 2.909, "c": 6.986}, "sites": [["Rh", "2g", 0, 0, 0.2772], ["Nb", "1c", 0.5, 0.5, 0], ["Al", "1d", 0.5, 0.5, 0.5]]}}, "values": {"formation_energy_eV_per_atom": -0.836, "energy_above_hull_meV_per_atom": 0, "cohesive_energy_eV_per_atom": 6.06, "band_gap_eV": 0.0, "states_at_fermi_level_per_eV_per_atom": 0.51, "unenhanced_sommerfeld_coefficient_mJ_per_K2_per_mol_of_atoms": 1.2, "density_g_per_cm3": 9.37, "volume_Å3_per_atom": 14.43, "magnetic_order": "none", "dimensions_of_bonding": 3, "is_polar": false, "nearest_neighbours_Å": {"Rh–Al": 2.57, "Rh–Nb": 2.79}, "neighbours": {"Rh": "4 Al at 2.57 Å, 4 Nb at 2.79 Å and 5 Rh (4 at 2.89 and 1 at 3.11 Å)", "Nb": "8 Rh at 2.79 Å and 4 Nb at 2.89 Å [cuboctahedron]", "Al": "8 Rh at 2.57 Å and 4 Al at 2.89 Å [distorted cuboctahedron]"}, "shortest_distances_of_other_pairs_Å": {"Nb–Al": 3.46}, "lowest_mixture_of_other_formulas": [{"formula": "NbRh3Al2", "space_group": "P4/mmm", "share_of_atoms": 0.75, "formation_energy_eV_per_atom": -0.957, "structure_is_from": "OQMD"}, {"formula": "NbRh", "space_group": "P4/mmm", "share_of_atoms": 0.25, "formation_energy_eV_per_atom": -0.452, "structure_is_from": "the Materials Project"}], "energy_above_that_mixture_meV_per_atom": -6}, "notes_on_the_results": {"notes": ["Learned potentials relaxed some other structures of this formula and put them higher, and DFT didn't calculate them. The nearest is in space group Fm-3m, and is estimated to lie about 145 meV per atom higher.", "The relaxed crystal is itself among the listed phases, one from Alexandria.", "No lower state came from starting with parallel or opposed spins."]}, "run_times": {"relaxation_and_ground_state": ["The learned potential PET-MAD, first guess at the structure, which DFT may not use (4 atoms): 11 s on 4 vCPUs (Intel Xeon).", "r²SCAN single point, 9 runs: from 5 s (4 atoms, 576 k-points, light settings) to 17 s (8 atoms, 288 k-points, spin-polarised, light settings) on 4 vCPUs (AMD EPYC), summing to 84 s.", "r²SCAN relaxation (4 atoms, 648 k-points, 7 steps): 11 s on 4 vCPUs (AMD EPYC).", "r²SCAN relaxation (4 atoms, 3,584 k-points, 4 steps): 11 s on 16 vCPUs (AMD EPYC).", "r²SCAN single point with band energies (4 atoms, 768 k-points, bands at 333 k-points): 8 s on 4 vCPUs (AMD EPYC).", "Together these used 11 vCPU-minutes."]}}